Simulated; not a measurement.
{"formula": "Fe7Si4O16", "space_group": "P2_1/c", "property": "magnetic ground state among collinear orders", "method": {"name": "r²SCAN+U (U = 2.5 eV on Fe)", "program": "dft", "known_error": "On oxides and halides with a U in our tests, it told rightly whether a magnet has a net moment or is an antiferromagnet in 158 of 184, missed measured ordered moments by 0.3 μB on average, and gave an order to 10 of 11 that really have none. Its competing phases and elements may have used any of our builds. Put on one zero, their energies agreed within 0.13 meV per atom in nine of ten, but about one magnetic run in fifty ended in another state."}, "notes": ["The moments are spins alone, and a site's is that within a sphere whose radius is about 0.4 of its atom's shortest bond.", "A label such as Fe1 counts that element's sites, in the structure's order.", "In our tests on oxides, the gap in r²SCAN with a U missed measured ones by 0.5 eV on average, and was about as often too wide as too narrow."], "caution": "Some of these results are doubtful; see the notes after them.", "values": {"magnetic_order": "antiferromagnetic", "kind_of_order_is_decided_in_this_method": true, "net_moment_μB_per_formula_unit": 0.0, "site_moments_μB": {"Fe1": [3.48, -3.48], "Fe2": [3.44, -3.44], "Fe3": [3.43, -3.43], "Fe4": [3.99, -3.99], "O2": [0.08, -0.08], "O3": [0.03, -0.03], "O4": [0.03, -0.03], "O5": [0.05, -0.05], "O6": [0.11, -0.11], "O7": [0.05, -0.05]}, "list_of_orders": [{"order": "the ground state's order (spins opposed in none of the Fe1–Fe3 pairs at 3.15 Å, none of the Fe3–Fe4 pairs at 3.20 Å, all at 3.57 Å, all of the Fe4–Fe4 pairs at 3.76 Å, all of the Fe2–Fe4 pairs at 3.87 Å, all at 3.96 Å and all of the Fe1–Fe1 pairs at 5.71 Å)", "energy_meV_per_magnetic_atom": -36}, {"order": "spins opposed in half of the Fe1–Fe3 pairs at 3.15 Å, all of the Fe3–Fe4 pairs at 3.20 Å, all at 3.57 Å, all of the Fe4–Fe4 pairs at 3.76 Å, all of the Fe2–Fe4 pairs at 3.87 Å, all at 3.96 Å and none of the Fe1–Fe1 pairs at 5.71 Å", "energy_meV_per_magnetic_atom": -35}, {"order": "spins opposed in half of the Fe1–Fe3 pairs at 3.15 Å, all of the Fe3–Fe4 pairs at 3.20 Å, all at 3.57 Å, all of the Fe4–Fe4 pairs at 3.76 Å, all of the Fe2–Fe4 pairs at 3.87 Å, all at 3.96 Å and all of the Fe1–Fe1 pairs at 5.71 Å", "energy_meV_per_magnetic_atom": -35}, {"order": "spins opposed in all of the Fe1–Fe3 pairs at 3.15 Å, all of the Fe3–Fe4 pairs at 3.20 Å, all at 3.57 Å, all of the Fe4–Fe4 pairs at 3.76 Å, all of the Fe2–Fe4 pairs at 3.87 Å, all at 3.96 Å and none of the Fe1–Fe1 pairs at 5.71 Å", "energy_meV_per_magnetic_atom": -34}, {"order": "parallel spins", "energy_meV_per_magnetic_atom": 0}]}, "structure": {"cell": {"a": 11.859, "b": 4.844, "c": 10.32, "beta": 90.85}, "sites": [["Fe", "2a", 0, 0, 0], ["Fe", "4e", 0.1262, 0.0182, 0.2807], ["Fe", "4e", 0.2648, 0.5026, 0.5047], ["Fe", "4e", 0.3809, 0.501, 0.2271], ["Si", "4e", 0.1299, 0.5687, 0.0976], ["Si", "4e", 0.3795, 0.0611, 0.4034], ["O", "4e", 0.0215, 0.7094, 0.1682], ["O", "4e", 0.129, 0.2333, 0.0913], ["O", "4e", 0.1289, 0.7102, 0.9529], ["O", "4e", 0.2408, 0.7099, 0.1692], ["O", "4e", 0.2731, 0.2262, 0.3306], ["O", "4e", 0.371, 0.7302, 0.3932], ["O", "4e", 0.3737, 0.1724, 0.5526], ["O", "4e", 0.4815, 0.1987, 0.3198]], "relaxed_in": "r²SCAN+U (U = 2.5 eV on Fe)", "starting_structure": "a calculated one from the Materials Project"}, "ground_state": {"method": "r²SCAN+U", "program": "dft", "energy_above_hull_meV_per_atom": 19}, "notes_on_the_results": {"notes": ["By their coarse meshes of k-points, the list's energies can be several meV off.", "Spins are parallel out to 3.31 Å, and opposed in all of the Fe3–Fe4 pairs at 3.58 Å and in all of the Fe1–Fe2 pairs at 3.59 Å. The spins form alternating (010) layers, 2.4 Å apart.", "This is the lowest state found from 74 collinear starts. The list's distances and energies, per Fe, are from rougher runs with fewer k-points, on the structure relaxed from parallel spins. With the two compared states relaxed and with the full k-points, this state lies 37 meV per Fe below parallel spins. The list leaves out further states, from −33 up.", "The electrons with a U may settle in several states, and this is the lowest that a search found in this cell."]}}